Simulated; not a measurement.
{"formula": "MoSe2", "space_group": "P6_3/mmc", "property": "relaxed structure and ground state", "method": {"name": "r²SCAN0", "program": "dft", "in_general": "The crystal is relaxed with density functional theory in a plane-wave PAW code, using r²SCAN0, a hybrid of r²SCAN with a quarter of exact exchange, with spin. DFT starts from a learned potential's guess (PET-MAD or PET-OMat) where that lies near the starting structure, and from the starting structure too where the guess goes far. A few collinear magnetic orders are tried wherever a moment survives, and the relaxation keeps the starting symmetry unless such an order lowers it. All this is at 0 K, for perfectly ordered crystals, without zero-point energy, spin–orbit coupling, a Hubbard U or long-range dispersion forces. Here r²SCAN relaxes each crystal first and searches its magnetic orders. r²SCAN0 then relaxes it again on a coarser k-mesh, and its energy is corrected to the usual mesh by the change that r²SCAN shows between the two. In HSE06, where we tested it, that leaves an error of about 2 meV per atom in an insulator, and up to 20 in a metal. Where both functionals give a crystal no moments and a gap of over 0.15 eV, and r²SCAN shows that the coarser mesh displaces its structure, that is corrected in the same way."}, "values": {"volume_Å3_per_atom": 21.28, "density_g_per_cm3": 6.6, "formation_energy_eV_per_atom": -0.786, "band_gap_eV": 2.43, "least_direct_gap_eV": 2.59, "magnetic_order": "none"}, "structure": {"cell": {"a": 3.283, "c": 13.677}, "sites": [["Mo", "2c", "1/3", "2/3", 0.25], ["Se", "4f", "1/3", "2/3", 0.6299]], "relaxed_in": "r²SCAN0", "starting_structure": "a calculated one from the Materials Project", "before_relaxation": {"space_group": "P6_3/mmc", "cell": {"a": 3.322, "c": 13.543}, "sites": [["Mo", "2c", "1/3", "2/3", 0.25], ["Se", "4f", "1/3", "2/3", 0.6278]]}}, "measured": ["Measured at an unlisted temperature: a = 3.288 Å and c = 12.900 Å (James and Lavik, Acta Crystallographica 16, 1183, 1963; COD 2310945). The relaxed volume is 5.7% larger. Only the cell is compared, since that entry's coordinates are uncertain."], "notes_on_the_results": {"notes": ["Relaxed MoSe₂: space group P6_3/mmc, 6 atoms in the primitive cell, 21.28 Å³ per atom, 6.60 g/cm³", "Neighbours: Mo has 6 Se at 2.51 Å and 6 Mo at 3.28 Å [MoSe₆ trigonal prism]. Se has 3 Mo at 2.51 Å.", "The strongest bonds, judged by their lengths, form layers, and the shortest contact between those is Se–Se at 4.03 Å.", "Formation energy: −0.786 eV per atom, from bcc Mo (space group Im-3m) and trigonal Se (space group P3_121).", "Magnetism: no moments.", "r²SCAN had relaxed the crystal to 21.71 Å³ per atom.", "Band gap (r²SCAN0): 2.43 eV, indirect, from Γ to a point near k = (0.19, 0.18, 0). The least direct gap is 2.59 eV, at K. On this structure r²SCAN's gap is 1.25 eV, and its least direct gap is 1.56 eV. Here k is in the reciprocal axes of the conventional cell."]}, "run_times": {"this_calculation": ["r²SCAN single point, 3 runs (6 atoms): from 4 s (72 k-points) to 10 s (576 k-points) on 4 vCPUs (Intel Xeon), summing to 23 s.", "r²SCAN relaxation, 2 runs (6 atoms): 22 s (363 k-points, 4 steps) and 27 s (98 k-points, 8 steps) on 4 vCPUs (Intel Xeon).", "r²SCAN0 relaxation (6 atoms, 72 k-points, 6 steps): 3.0 min on 16 vCPUs (Intel Xeon).", "r²SCAN single point with band energies, 3 runs (6 atoms, 98 k-points): from 4 s (bands at 22 k-points) to 8 s (bands at 33 k-points) on 4 vCPUs (Intel Xeon), summing to 20 s.", "r²SCAN0 single point with band energies (6 atoms, 128 k-points, bands at 3 k-points): 19 s on 16 vCPUs (Intel Xeon).", "Together these used 59 vCPU-minutes."]}}